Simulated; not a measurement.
{"formula": "BaMgSbF", "space_group": "P4/nmm", "property": "relaxed structure and formation energy", "method": {"name": "r²SCAN+rVV10", "program": "dft", "known_error": "On compounds with a large volume per atom in our tests, it missed measured formation enthalpies by 0.06 eV per atom and volumes by 1.7% on average. Its competing phases and elements may have used any of our builds. Put on one zero, their energies agreed within 0.13 meV per atom in nine of ten, but about one magnetic run in fifty ended in another state."}, "notes": ["A learned potential took the relaxation's first steps, and DFT finished it. No distortion of lower symmetry was looked for, except any that an order of spins or orbitals brings, so the crystal may be unstable against one.", "The values with spin–orbit coupling rest on a further run, with no atom moved. All the others leave it out.", "The hull is built from a list of measured and predicted phases of these elements, in the same method. Most of those were relaxed by a learned potential and then loosely by DFT, which in a few left the potential's cell as it was.", "The formation energy is relative to bcc Ba, hcp Mg, rhombohedral Sb and F₂ molecules.", "Our list of phases has no other structure of this formula, so none was compared.", "The gap in r²SCAN+rVV10 is typically 20 to 30% too narrow, by our tests.", "With spin–orbit coupling a gap in r²SCAN+rVV10 is usually too narrow, so it needn't be nearer the real one than the gap without."], "values": {"formation_energy_eV_per_atom": -2.223, "energy_above_hull_meV_per_atom": 0, "cohesive_energy_eV_per_atom": 4.15, "band_gap_eV": 1.54, "gap_is_direct": true, "least_direct_gap_eV": 1.54, "density_g_per_cm3": 4.9, "volume_Å3_per_atom": 25.62, "magnetic_order": "none", "formation_energy_with_spin_orbit_eV_per_atom": -2.223, "band_gap_with_spin_orbit_eV": 1.34, "least_direct_gap_with_spin_orbit_eV": 1.34, "dimensions_of_bonding": 3, "is_polar": false, "nearest_neighbours_Å": {"Ba–F": 2.66, "Mg–Sb": 2.87}, "neighbours": {"Ba": "4 F at 2.66 Å and 4 Sb at 3.71 Å", "Mg": "4 Sb at 2.87 Å and 4 Mg at 3.25 Å", "Sb": "4 Mg at 2.87 Å and 4 Ba at 3.71 Å", "F": "4 Ba at 2.66 Å [FBa₄ tetrahedron, angles 105 to 119°]"}, "lowest_mixture_of_other_formulas": [{"formula": "Ba2Mg3F10", "space_group": "C2/m", "share_of_atoms": 0.375, "formation_energy_eV_per_atom": -4.036, "structure_is_from": "the Materials Project"}, {"formula": "Ba2MgSb2", "space_group": "Ibam", "share_of_atoms": 0.375, "formation_energy_eV_per_atom": -1.164, "structure_is_by_analogy": true}, {"formula": "BaMg2Sb2", "space_group": "P-3m1", "share_of_atoms": 0.25, "formation_energy_eV_per_atom": -0.958, "structure_is_from": "the Materials Project"}], "energy_above_that_mixture_meV_per_atom": -34}, "structure": {"origin_choice": 2, "cell": {"a": 4.596, "c": 9.705}, "sites": [["Ba", "2c", 0.25, 0.25, 0.3616], ["Mg", "2a", 0.75, 0.25, 0], ["Sb", "2c", 0.25, 0.25, 0.8225], ["F", "2b", 0.75, 0.25, 0.5]], "relaxed_in": "r²SCAN+rVV10", "before_relaxation": {"source": "a calculated one, made by putting other elements into a structure from the Materials Project or the Crystallography Open Database and relaxing it with the learned potential PET-OMat", "space_group": "P4/nmm", "origin_choice": 2, "cell": {"a": 4.626, "c": 9.993}, "sites": [["Ba", "2c", 0.25, 0.25, 0.3568], ["Mg", "2a", 0.75, 0.25, 0], ["Sb", "2c", 0.25, 0.25, 0.8252], ["F", "2b", 0.75, 0.25, 0.5]]}}, "notes_on_the_results": {"notes": ["Through its 4 F, Ba shares edges with 4 Ba, and corners with 4 Ba (Ba–F–Ba 119°). That count leaves out Mg and Sb.", "The relaxed crystal is itself among the listed phases, one from our own calculations.", "No moments survive from a start with parallel spins.", "The band gap is direct, at Γ."]}, "run_times": {"relaxation_and_ground_state": ["The learned potential PET-MAD, first guess at the structure, which DFT may not use (8 atoms): 20 s on 4 vCPUs (AMD EPYC).", "r²SCAN+rVV10 single point, 3 runs (8 atoms): from 8 s (32 k-points) to 12 s (192 k-points) on 4 vCPUs (AMD EPYC), summing to 30 s.", "r²SCAN+rVV10 relaxation (8 atoms, 75 k-points, 6 steps): 13 s on 4 vCPUs (AMD EPYC).", "r²SCAN+rVV10 single point with band energies, 2 runs (8 atoms, 75 k-points): 8 s (bands at 3 k-points) and 13 s (bands at 58 k-points) on 4 vCPUs (AMD EPYC).", "r²SCAN+rVV10+SOC single point with band energies (8 atoms, 32 k-points, bands at 9 k-points): 12 s on 4 vCPUs (AMD EPYC).", "r²SCAN+rVV10+SOC single point with band energies (8 atoms, 32 k-points, with a search for the band edges over many further k-points): 8 s on 16 vCPUs (AMD EPYC).", "Together these used 8.5 vCPU-minutes."]}}